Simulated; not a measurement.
{"material": "amorphous B₀.₈La₀.₂O₁.₅ on 4H-SiC", "family": "amorphous insulators on GaN and silicon carbide", "design": {"channel": "4H-SiC", "host": "B", "guest": "La", "share": 0.2, "nitrogen": 0}, "what": "one cell of amorphous B₀.₈La₀.₂O₁.₅", "formula": "La10B40O75", "method": "Quenched from the melt with the learned potential PET-MAD, which also gave the vibrations, and relaxed with its cell in r²SCAN (our DFT code). The gap with vibrations is from one snapshot, so its difference from the gap at rest is noisy. A gap is at Γ. It passes over one filled level for every 20 anions, and up to as many empty ones that are spread over fewer than ten atoms. The optical permittivity is from r²SCAN in VASP.", "check_against_measurements": {"summary": "Barriers for holes were compared with 18 photoemission values from three groups, mostly of simple oxides on GaN. A change of insulator within one group's values was 0.63 eV off, against 1.03 eV for predicting no change, but among the metal oxides alone it was hardly better than predicting no change. Barriers for electrons failed the same check (1.6 eV off, no better than no change), and oxynitrides, the interface's own dipole and the other properties are unchecked.", "properties": {"barrier for holes": {"bar": "missed, with an error in a change of 0.63 eV, where 0.5 was allowed and predicting no change gives 1.03", "least_change_taken_as_resolved": "0.65 eV"}}, "failed": {"barrier for electrons": "an error in a change of 1.63 eV, against a bar of 0.50 and 1.60 for predicting no change"}}, "known_limit": "Against 12 measured cases on GaN and SiC, ten of this method's conduction edges were within about 0.8 eV, as often high as low. MgO's was about 3 eV too low, and that of an oxide of Al and Ti 1.5 eV too high. So a change in the barrier for electrons between insulators was no better than predicting none.", "caveats": ["By our own rule, a cell is partly crystallised if its cations' strongest Bragg peak is over half a perfect crystal's. Glassy ones have 0.15 to 0.4 of it, and some lie between.", "The hybrid's gaps of these glasses can miss those of real films by about 2 eV either way. Silica's is 9.9 eV against a measured 8.9 (Afanas'ev and Stesmans, 2000), and MgO's barriers on GaN are 2.3 eV for holes and 0.1 for electrons, against a measured 1.2 and 2.8 (Supardan and colleagues, 2019)."], "quench_ps": 13.8, "partly_crystallised": false, "density_g_cm3": 2.979, "optical_permittivity_zz": 2.549, "gap_ev": {"r2scan": 4.709, "hse06": 6.055, "dielectric_dependent_pbe0": 8.198, "dielectric_dependent_pbe0_with_vibrations": 8.042}, "cations": {"B": {"anions_around": 3.025, "median_bond_angstrom": 1.376}, "La": {"anions_around": 7.3, "median_bond_angstrom": 2.528}}, "largest_force_left_ev_angstrom": 0.05, "structure_from_learned_potential": {"lattice_angstrom": [[11.965, 0.0, 0.0], [0.0, 11.965, 0.0], [0.0, 0.0, 11.965]], "sites_fractional": [["La", 0.9963, 0.6999, 0.5041], ["O", 0.7711, 0.9381, 0.2098], ["O", 0.0635, 0.4871, 0.0153], ["O", 0.8083, 0.1872, 0.6319], ["O", 0.9448, 0.8428, 0.394], ["O", 0.0095, 0.816, 0.7646], ["O", 0.2715, 0.62, 0.0013], ["B", 0.3376, 0.0823, 0.594], ["O", 0.889, 0.0897, 0.8785], ["O", 0.5919, 0.4686, 0.9359], ["O", 0.1983, 0.179, 0.9637], ["O", 0.4786, 0.3509, 0.8269], ["O", 0.4772, 0.246, 0.2344], ["O", 0.778, 0.7062, 0.2737], ["B", 0.2761, 0.7195, 0.7451], ["O", 0.1485, 0.7182, 0.3706], ["B", 0.1573, 0.0945, 0.7112], ["B", 0.5009, 0.4677, 0.8533], ["La", 0.1355, 0.6225, 0.1803], ["La", 0.4622, 0.7343, 0.5157], ["O", 0.7838, 0.2389, 0.443], ["B", 0.7918, 0.6871, 0.7705], ["B", 0.1828, 0.2508, 0.8657], ["B", 0.0098, 0.9292, 0.3548], ["B", 0.8128, 0.0267, 0.914], ["La", 0.886, 0.4205, 0.3596], ["B", 0.7441, 0.1887, 0.5443], ["O", 0.082, 0.1014, 0.6132], ["O", 0.8026, 0.0692, 0.3467], ["B", 0.7229, 0.7314, 0.3721], ["B", 0.9326, 0.4933, 0.6517], ["B", 0.2238, 0.7176, 0.9587], ["O", 0.2918, 0.2248, 0.308], ["O", 0.6403, 0.6183, 0.6086], ["La", 0.1147, 0.157, 0.3208], ["La", 0.9355, 0.2538, 0.7628], ["B", 0.5913, 0.4717, 0.2703], ["O", 0.6352, 0.1418, 0.5321], ["O", 0.2573, 0.7563, 0.8546], ["O", 0.7699, 0.6876, 0.4711], ["B", 0.8397, 0.1785, 0.3615], ["O", 0.9058, 0.4978, 0.5398], ["B", 0.6623, 0.5267, 0.997], ["O", 0.5369, 0.5237, 0.7477], ["La", 0.1379, 0.9699, 0.9906], ["O", 0.7363, 0.9643, 0.9519], ["B", 0.3892, 0.2803, 0.8356], ["O", 0.8836, 0.4375, 0.7344], ["O", 0.6309, 0.7938, 0.3772], ["O", 0.3153, 0.9585, 0.0174], ["B", 0.8077, 0.3797, 0.0132], ["B", 0.944, 0.809, 0.8592], ["O", 0.0183, 0.025, 0.4451], ["B", 0.1132, 0.5833, 0.739], ["B", 0.8496, 0.9952, 0.2645], ["O", 0.0115, 0.4446, 0.1975], ["O", 0.4292, 0.602, 0.3903], ["O", 0.2925, 0.8445, 0.4151], ["O", 0.0939, 0.3386, 0.8892], ["B", 0.0783, 0.3427, 0.5324], ["O", 0.8544, 0.7309, 0.8545], ["O", 0.7523, 0.2958, 0.9559], ["B", 0.5592, 0.7098, 0.0386], ["B", 0.6586, 0.2407, 0.9916], ["O", 0.6978, 0.6303, 0.7994], ["O", 0.4282, 0.1687, 0.8431], ["O", 0.9142, 0.3572, 0.0441], ["O", 0.495, 0.4996, 0.2336], ["B", 0.5562, 0.8881, 0.7187], ["B", 0.6225, 0.5867, 0.7225], ["O", 0.9178, 0.2268, 0.2991], ["O", 0.2814, 0.3079, 0.8323], ["O", 0.6229, 0.2533, 0.0993], ["O", 0.458, 0.9343, 0.4387], ["O", 0.1511, 0.7685, 0.0273], ["B", 0.5502, 0.1907, 0.1658], ["O", 0.4552, 0.6775, 0.0105], ["O", 0.6874, 0.4474, 0.3017], ["B", 0.3467, 0.9421, 0.4475], ["O", 0.4012, 0.5194, 0.8956], ["B", 0.0684, 0.9024, 0.7165], ["O", 0.6506, 0.6359, 0.0377], ["O", 0.596, 0.8492, 0.6293], ["B", 0.5419, 0.1766, 0.8242], ["O", 0.8156, 0.7035, 0.6583], ["O", 0.1282, 0.9805, 0.771], ["O", 0.1294, 0.9128, 0.3267], ["La", 0.7919, 0.8008, 0.0674], ["O", 0.9529, 0.8667, 0.9527], ["B", 0.9951, 0.4273, 0.0893], ["O", 0.608, 0.1661, 0.9201], ["O", 0.9395, 0.7039, 0.1609], ["B", 0.1872, 0.8235, 0.3695], ["O", 0.3616, 0.7503, 0.6809], ["O", 0.7628, 0.4817, 0.0354], ["B", 0.0968, 0.4494, 0.91], ["O", 0.5203, 0.9298, 0.8075], ["O", 0.4485, 0.1128, 0.5879], ["O", 0.0571, 0.9045, 0.6001], ["O", 0.2904, 0.0263, 0.501], ["O", 0.3042, 0.5594, 0.237], ["O", 0.0758, 0.345, 0.6362], ["O", 0.158, 0.1179, 0.1397], ["O", 0.5578, 0.077, 0.1697], ["B", 0.4001, 0.5577, 0.2918], ["B", 0.2285, 0.179, 0.0737], ["O", 0.1244, 0.1797, 0.7861], ["B", 0.0536, 0.0112, 0.5513], ["B", 0.3814, 0.6001, 0.9683], ["O", 0.9449, 0.609, 0.3349], ["B", 0.7378, 0.6704, 0.5788], ["O", 0.1903, 0.6555, 0.6955], ["O", 0.0194, 0.5741, 0.6742], ["O", 0.1286, 0.5307, 0.8373], ["La", 0.4884, 0.9821, 0.9953], ["O", 0.2732, 0.1009, 0.6824], ["O", 0.0757, 0.3399, 0.4264], ["La", 0.6125, 0.9866, 0.339], ["B", 0.3612, 0.2327, 0.2224], ["B", 0.8925, 0.6757, 0.259], ["O", 0.5913, 0.1655, 0.7222], ["O", 0.3275, 0.2255, 0.1097], ["B", 0.5544, 0.1402, 0.6171], ["O", 0.5843, 0.8155, 0.0682], ["O", 0.9629, 0.9889, 0.2546]]}, "structure_after_r2scan": {"lattice_angstrom": [[11.827, -0.061, 0.134], [-0.061, 12.121, 0.074], [0.134, 0.074, 11.753]], "sites_fractional": [["La", 0.9837, 0.704, 0.5071], ["O", 0.7682, 0.9371, 0.2065], ["O", 0.061, 0.4878, 0.017], ["O", 0.8058, 0.1651, 0.6428], ["O", 0.935, 0.8459, 0.397], ["O", 0.0066, 0.8128, 0.7576], ["O", 0.27, 0.6166, 0.9966], ["B", 0.3325, 0.0904, 0.5898], ["O", 0.9018, 0.0955, 0.9038], ["O", 0.5955, 0.4536, 0.9428], ["O", 0.1871, 0.1791, 0.975], ["O", 0.4783, 0.3346, 0.8357], ["O", 0.4864, 0.2405, 0.2315], ["O", 0.7728, 0.7046, 0.2686], ["B", 0.2724, 0.7209, 0.7449], ["O", 0.1436, 0.7263, 0.373], ["B", 0.1495, 0.0952, 0.713], ["B", 0.5024, 0.4549, 0.8649], ["La", 0.1398, 0.6222, 0.1883], ["La", 0.4577, 0.7365, 0.5112], ["O", 0.7985, 0.2311, 0.4532], ["B", 0.7843, 0.6844, 0.772], ["B", 0.1716, 0.2471, 0.8734], ["B", 0.0001, 0.9338, 0.358], ["B", 0.8199, 0.0326, 0.9289], ["La", 0.8938, 0.4152, 0.3659], ["B", 0.7478, 0.1757, 0.5503], ["O", 0.0725, 0.1043, 0.615], ["O", 0.797, 0.0766, 0.3333], ["B", 0.7132, 0.7329, 0.3662], ["B", 0.9304, 0.4931, 0.6582], ["B", 0.2263, 0.7185, 0.9633], ["O", 0.2974, 0.2351, 0.3088], ["O", 0.6279, 0.616, 0.6136], ["La", 0.124, 0.1545, 0.3283], ["La", 0.9269, 0.2515, 0.7679], ["B", 0.5957, 0.4622, 0.279], ["O", 0.6365, 0.1356, 0.5303], ["O", 0.2463, 0.758, 0.8545], ["O", 0.7544, 0.6904, 0.469], ["B", 0.847, 0.1767, 0.3617], ["O", 0.9073, 0.4968, 0.544], ["B", 0.6617, 0.5209, 0.0012], ["O", 0.5316, 0.512, 0.7574], ["La", 0.1439, 0.9671, 0.9926], ["O", 0.7376, 0.9706, 0.9573], ["B", 0.3783, 0.2675, 0.8429], ["O", 0.8795, 0.4339, 0.7405], ["O", 0.6217, 0.7961, 0.364], ["O", 0.3253, 0.9628, 0.9937], ["B", 0.8147, 0.3843, 0.0226], ["B", 0.9415, 0.805, 0.8561], ["O", 0.9999, 0.0305, 0.4473], ["B", 0.1122, 0.5803, 0.7401], ["B", 0.8462, 0.9982, 0.2575], ["O", 0.0332, 0.4434, 0.2096], ["O", 0.4355, 0.5949, 0.3971], ["O", 0.2899, 0.8508, 0.4154], ["O", 0.0848, 0.3341, 0.898], ["B", 0.0871, 0.343, 0.5431], ["O", 0.848, 0.7299, 0.8546], ["O", 0.7699, 0.3038, 0.9537], ["B", 0.5566, 0.7052, 0.0118], ["B", 0.6701, 0.2497, 0.9829], ["O", 0.6913, 0.6239, 0.8043], ["O", 0.4268, 0.1643, 0.8436], ["O", 0.9131, 0.3615, 0.0735], ["O", 0.4996, 0.4893, 0.2402], ["B", 0.5896, 0.9012, 0.6877], ["B", 0.6149, 0.58, 0.7282], ["O", 0.9295, 0.2258, 0.3007], ["O", 0.274, 0.3024, 0.837], ["O", 0.6358, 0.2492, 0.0946], ["O", 0.4559, 0.9385, 0.447], ["O", 0.1634, 0.7705, 0.0423], ["B", 0.5569, 0.1864, 0.1569], ["O", 0.4555, 0.6751, 0.9709], ["O", 0.6923, 0.4388, 0.3109], ["B", 0.3431, 0.9472, 0.4499], ["O", 0.3988, 0.493, 0.9143], ["B", 0.0661, 0.9022, 0.7128], ["O", 0.6413, 0.628, 0.0369], ["O", 0.6185, 0.8404, 0.606], ["B", 0.5369, 0.2196, 0.8169], ["O", 0.8059, 0.7031, 0.6572], ["O", 0.1232, 0.9793, 0.77], ["O", 0.1239, 0.9212, 0.338], ["La", 0.7877, 0.7972, 0.0668], ["O", 0.9544, 0.8613, 0.9502], ["B", 0.0024, 0.4284, 0.1026], ["O", 0.6159, 0.1899, 0.9032], ["O", 0.937, 0.6943, 0.1542], ["B", 0.1817, 0.8311, 0.3742], ["O", 0.3617, 0.7546, 0.6826], ["O", 0.7648, 0.4837, 0.0404], ["B", 0.0939, 0.4447, 0.9123], ["O", 0.5602, 0.9618, 0.7678], ["O", 0.4433, 0.1219, 0.5795], ["O", 0.0558, 0.9089, 0.5952], ["O", 0.2844, 0.0336, 0.4962], ["O", 0.3127, 0.5628, 0.2393], ["O", 0.0817, 0.3518, 0.6483], ["O", 0.1803, 0.1007, 0.1514], ["O", 0.5559, 0.0741, 0.155], ["B", 0.4071, 0.5532, 0.2965], ["B", 0.2359, 0.1731, 0.0789], ["O", 0.1156, 0.1754, 0.7933], ["B", 0.0428, 0.0161, 0.5519], ["B", 0.3787, 0.5901, 0.961], ["O", 0.9375, 0.6081, 0.3364], ["B", 0.7232, 0.6745, 0.5797], ["O", 0.1906, 0.6535, 0.6946], ["O", 0.013, 0.5774, 0.6823], ["O", 0.1327, 0.5192, 0.8332], ["La", 0.5008, 0.9913, 0.964], ["O", 0.2667, 0.1064, 0.6811], ["O", 0.0833, 0.3347, 0.4359], ["La", 0.6073, 0.9907, 0.3336], ["B", 0.3689, 0.2352, 0.2206], ["B", 0.8872, 0.6698, 0.255], ["O", 0.5778, 0.2101, 0.7046], ["O", 0.3338, 0.2277, 0.1066], ["B", 0.5486, 0.155, 0.611], ["O", 0.5843, 0.8111, 0.0302], ["O", 0.9606, 0.9886, 0.2516]]}, "run_times": ["r²SCAN and HSE06 on the channel's crystal in our DFT code (8 atoms): 8 s on 16 vCPUs (Intel Xeon).", "melt, quench and vibrations of the glass with PET-MAD, 6 runs (125 atoms): 1,100 to 3,054 s each on 4 vCPUs (AMD EPYC, Intel Xeon).", "r²SCAN relaxation of the glass in our DFT code, 6 runs (125 atoms): 341 to 1,145 s each on 16 vCPUs (AMD EPYC, Intel Xeon).", "levels of the glass in our DFT code, once with HSE06 and twice with dielectric-dependent PBE0, 6 runs (125 atoms): 296 to 749 s each on 16 vCPUs (AMD EPYC, Intel Xeon).", "melt and quench of the insulator on the channel with PET-MAD, 10 runs (295 atoms): 1,241 to 2,439 s each on 16 vCPUs (AMD EPYC).", "r²SCAN relaxation of the stack in our DFT code, 10 runs (391 atoms): 272 to 603 s each on 16 vCPUs (AMD EPYC, Intel Xeon)."]}